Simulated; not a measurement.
{"formula": "Pu2O3", "space_group": "P-3m1", "property": "Bader charges", "method": {"name": "r²SCAN+U (U = 1 eV on Pu), with Bader's analysis of the density", "program": "our DFT code", "known_error": "In our tests on over 100 crystals, our DFT code's and VASP's mean charges of an element differed by 0.01 e in the median, and by about 0.3 e at most, in perchlorates, where our DFT code's match a calculation with all the electrons."}, "notes": ["Sites are numbered by element in the order of the structure's list, and are given only where an element's atoms differ by 0.05 e or more.", "A Bader charge is not an oxidation state: in a salt it's usually smaller, and in an alloy it also counts how the atoms share the space.", "Our own script averages the atoms' charges, and gives any maximum of the density on a bond between two like atoms of a non-metal or metalloid to those atoms.", "The values leave out spin–orbit coupling.", "The remaining notes are on the crystal's structure and ground state.", "A real form can lie above another if it is made at high pressure or temperature. DFT can also misrank two forms, as r²SCAN puts rutile above anatase, and hcp Co above bcc.", "With spin–orbit coupling a gap in r²SCAN+U is usually too narrow, so it needn't be nearer the real one than the gap without.", "r²SCAN+U can choose the wrong magnetic order, or give one to a crystal that really has none."], "caution": "The crystal's structure or ground state is in some doubt; see the notes after the results.", "values": {"mean_charges_e": {"Pu": 2.05, "O": -1.37}, "charges_of_unlike_sites_e": {"O1": -1.41, "O2": -1.35}, "mean_basin_volumes_Å3": {"Pu": 18.1, "O": 13.1}}, "structure": {"cell": {"a": 3.84, "c": 5.921}, "sites": [["Pu", "2d", "1/3", "2/3", 0.2419], ["O", "1a", 0, 0, 0], ["O", "2d", "1/3", "2/3", 0.6452]], "relaxed_in": "r²SCAN+U (U = 1 eV on Pu)", "starting_structure": "a measured one from the Crystallography Open Database"}, "ground_state": {"method": "r²SCAN+U", "program": "our DFT code", "energy_above_hull_meV_per_atom": 45, "magnetic_order": "antiferromagnetic"}, "notes_on_the_results": {"notes": ["The remaining notes are on the crystal's structure and ground state.", "The crystal lies 45 meV per atom above another structure of this formula, one from the Materials Project in space group Ia-3.", "The ground state's moments on plutonium are the spins alone, without the orbital moments that spin–orbit coupling brings. The real moments on plutonium, and their order, may be quite different, or they may vanish.", "An order of the f orbitals shifts atoms by up to 0.04 Å, which is averaged out in the structure that is given."]}, "run_times": {"this_property": ["Our DFT code, r²SCAN+U single point with Bader charges (10 atoms, 240 k-points, spin-polarised): 30 s on 16 vCPUs (AMD EPYC)."]}}